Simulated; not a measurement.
{"property": "core-level binding energies and their shifts (XPS)", "surface": "hydroxylated wurtzite ZnO(0001), with 5.6 bridging OH per nm²", "species": "What this step leaves on the surface.", "step": "First ligand exchange, on hydroxylated wurtzite ZnO(0001), with 5.6 bridging OH per nm²: In(NMe₂)₃ monomer binds at O–H and loses NMe₂ as HNMe₂", "equation": "O–H* + In(NMe₂)₃ → O–In(NMe₂)₂* + HNMe₂", "notation": "A star marks what is bound to the surface. NMe₂ is dimethylamido. In(NMe₂)₃ arrives as a monomer. Such compounds can form dimers or chains, and the energies leave out what it takes to part those.", "molecules": ["In(NMe₂)₃, tris(dimethylamido)indium", "HNMe₂, dimethylamine"], "structure_from": "r²SCAN+rVV10 in our DFT code relaxed it, after a search with a learned potential. Nothing here shows that the step occurs, and the product may have lower forms.", "series": ["Core levels after a step on several surfaces: In(NMe₂)₃ monomer binds at X–H and loses NMe₂ as HNMe₂, changing the surface", "Core levels after a step on hydroxylated wurtzite ZnO(0001), with 5.6 bridging OH per nm²: M(NMe₂)₃ binds at O–H and loses NMe₂ as HNMe₂, changing the central atom M", "Core levels after a step on hydroxylated wurtzite ZnO(0001), with 5.6 bridging OH per nm²: InL₃ binds at O–H and loses L as HL, changing the ligand L"], "slab": "The slab was cut from the bulk crystal, with 4 bilayers, of which the lowest 2 are held. It has one OH for every two top Zn, at places that were sought with the learned potential PET-MAD and ranked in r²SCAN+rVV10. Its back has H on half of the O, which fills its bands. Here its cell has 54 O, 48 Zn, 23 H, In, 4 C and 2 N in all, on 1.08 nm², which makes 0.92 of the added species per nm². The slab is undoped, so the field of the crystal's spontaneous polarisation isn't screened by carriers.", "definition": "A binding energy is the energy that takes one electron out of that atom's core shell, with the other electrons relaxed and the nuclei held, as in the main line of an X-ray photoelectron spectrum (XPS). It counts from the clean face's vacuum level, with the substrate's own lines held where they are on the clean face, as spectra are aligned in practice. A measured spectrum counts from the sample's Fermi level, and so lies several eV lower, so it's the distances between the lines here, the substrate's included, that compare with one. A shift is this line less the other, so that a positive one is a higher binding energy. Its initial-state part is the change in the depth of the shell's Kohn–Sham level without a hole, and its final-state part is the rest, which is negative where the hole is better screened. Satellites, multiplets and vibrations are left out.", "method": "Plane-wave PAW DFT in VASP 6.6.1, in r²SCAN, HSE06 and PBEsol, all on that one structure, with a cutoff of 450 eV, real-space projectors, Gaussian smearing of 0.05 eV, the Γ point, and the Coulomb kernel cut off across the vacuum. The PAW files are O, Zn, H, In_d, C and N_GW. Each energy is the difference of two self-consistent total energies, with and without the hole (ΔSCF). The hole is spherical and has no spin, and the rest of the core is frozen. The runs have no spin. The electron leaves the slab. Our own classical correction turns the thin slab, with a hole in every cell, into a thick solid with one hole. It treats the hole as a charge in a layered dielectric (after Komsa and Pasquarello, Phys. Rev. Lett. 110, 095505, 2013), whose permittivity is the slab's own answer to a field in r²SCAN. With a hole the bands' fillings are held, with few or no empty bands, so VASP's warnings of too few bands and of their order are expected. The energy is minimised until a step gains under 3 meV, or for at most 16 steps (twice, if those still gain over 30), in PBEsol from the ground state's orbitals, and then in each other functional from the last one's. That aims at the state which grows out of the ground state, though where the hole pulls an empty level down, electrons can drift into it. Charges are Bader's, from critic2, and count the hole's own. They're only a rough guide to a shift, since a hole makes its atom's basin swell, and the border between two atoms of one element moves easily. So a species' gain of Bader electrons overstates what the hole draws from the slab, most of all where its atom is bonded to the surface. A bond here is a distance within about 0.4 Å of the sum of two covalent radii.", "scale": "The calculation gives only differences, so each functional is made to match one measured line of each element, which no shift depends on: In 3d5/2 at 443.9 eV from the Fermi level in indium (as given by the X-Ray Data Booklet), with HSE06 made to match r²SCAN on InMe3 gas instead; N 1s at 405.52 eV in NH3 gas (as given by Jana and Herbert, 2023); C 1s at 290.84 eV in CH4 gas (as given by Wang and Chong, 2025); O 1s at 539.9 eV in H2O gas (as given by Ozaki et al., 2016); Zn 2p3/2 at 1021.8 eV from the Fermi level in zinc (as given by the X-Ray Data Booklet), with HSE06 made to match r²SCAN on ZnMe2 gas instead. ", "known_errors": "Our lab check was on OH, water and small molecules on oxides, half of them on TiO₂. r²SCAN missed 14 measured shifts between two lines of one element in one sample by 0.30 eV on average, or 11% of their mean size (HSE06 by 0.31 eV and PBEsol by 0.29 eV), and by 1.1 at most, and had the right sign in 14 of the 14 of 0.2 eV or more. It missed 4 distances between lines of unlike elements by 0.34 eV on average, or 0.16% (HSE06 by 0.26 eV and PBEsol by 0.53 eV), and by 0.5 at most. That met our own marks. It had no case like this one, with such a species on this sort of substrate, so these values' errors may be larger. The scale of In and Zn is set in a metallic crystal, and carries over to other materials less well. On such scales r²SCAN's binding energies of gases were off from measurements by -0.1 to +0.1 eV for Sn, -1.2 to -0.3 eV for Ti, -1.1 to -0.3 eV for Cr, +0.3 to +0.4 eV for Fe and +0.2 to +0.9 eV for Co (at most 0.3%), and no other element was tested. A distance between such a line and another element's has that error too, and shifts between like compounds should be surer. On the molecules by which we chose the PAW files, r²SCAN's shifts differed on average from those of all-electron PySCF, whose whole core relaxes, by 0.04 eV for In (2%; 3 molecules; 0.08 eV in the final-state part alone), 0.04 eV for N (1%; 8 molecules; 0.02 eV in the final-state part alone), 0.05 eV for C (1%; 10 molecules; 0.03 eV in the final-state part alone), 0.03 eV for O (2%; 8 molecules; 0.05 eV in the final-state part alone) and 0.14 eV for Zn (6%; 3 molecules; 0.29 eV in the final-state part alone). In tests on a few insulators and semiconductors, a line moved by 0.03 eV on average and 0.16 at most with the holes twice as far apart, at the same coverage (21 holes, in PBEsol); by 0.03 eV on average and 0.10 at most with a thicker slab (9 holes, in PBEsol); by 0.01 eV on average and 0.08 at most with a finer k-mesh (15 holes, in PBEsol); by 0.03 eV on average and 0.13 at most with a cutoff of 600 eV and exact projectors (9 holes, in r²SCAN). Between our thin slabs of one compound, the distance of the substrate's own lines from each other varies by up to about 0.4 eV (0.7 in SrTiO₃). No shift of a surface species from a free molecule was checked against measurements, and such a one also has the error of the face's vacuum level. The lines are for this coverage, and include the field of the species in the other cells. In three PBEsol tests outside metals, a quarter of the coverage moved a line by 0.14 to 0.37 eV, or 14 to 27% of the species' change to the vacuum level. A line also depends on its structure: bonds 0.02 Å shorter moved one molecule's Hf 4f by 0.22 eV.", "not_calculated": "The lines of 1 further sort of atom in or beside the species.", "substrate": {"about": "Its own lines are of a hole on one atom near the clean slab's middle, which is only 5 Å under its outermost atoms, moved by their initial-state shifts to the mean of that element's atoms there.", "doubt": "This polar slab has a field of its own, which tilted the inner levels by about 0.14 eV a bilayer in a PBEsol test of one ending. That lowers the top's lines against the substrate's own by roughly 0.2 eV, which isn't taken out, and can be most of a shift.", "binding_energy_eV": {"Zn 2p3/2": {"r²SCAN": 1024.07, "HSE06": 1024.06, "PBEsol": 1024.09}, "O 1s": {"r²SCAN": 533.28, "HSE06": 533.11, "PBEsol": 533.52}}, "standard_deviation_of_those_atoms'_levels_in_r²SCAN_eV": {"Zn": 0.13, "O": 0.07}, "electronic_permittivity_in_the_slab's_middle_in_r²SCAN": 4.8, "change_of_the_vacuum_level_from_the_clean_face's_in_r²SCAN_eV": 1.5}, "lines": [{"line": "In 3d5/2", "atom": "In1", "which_is": "In in C4H12InN2, bonded to 2 N, and to 2 O of the surface", "atoms_like_it_with_itself": 1, "bond_lengths_ang": {"N": [2.06, 2.26], "surface O": [1.98, 2.13]}, "height_over_the_clean_face's_outermost_heavy_atom_ang": 1.6, "binding_energy_eV": {"r²SCAN": 446.97, "HSE06": 446.96, "PBEsol": 447.07}, "shifts": [{"from": "free In(NMe2)3's In bonded to 3 N", "eV": {"r²SCAN": -3.13, "HSE06": -3.25, "PBEsol": -3.0}, "initial-state_part_in_r²SCAN_eV": -2.21, "final-state_part_in_r²SCAN_eV": -0.92}], "in_r²SCAN": {"bader_charge_without_and_with_the_hole_e": [1.71, 2.1], "species'_gain_of_bader_electrons_with_the_hole": 0.32, "correction_for_the_hole's_images_already_included_eV": 3.39}}, {"line": "N 1s", "atom": "N2", "which_is": "N in C4H12InN2, bonded to 2 C and In, and to Zn of the surface", "atoms_like_it_with_itself": 1, "bond_lengths_ang": {"C": [1.46, 1.46], "In": [2.26], "surface Zn": [2.01]}, "height_over_the_clean_face's_outermost_heavy_atom_ang": 0.9, "binding_energy_eV": {"r²SCAN": 401.29, "HSE06": 401.32, "PBEsol": 401.56}, "shifts": [{"from": "free In(NMe2)3's N bonded to 2 C and In", "eV": {"r²SCAN": -1.93, "HSE06": -1.95, "PBEsol": -1.85}, "initial-state_part_in_r²SCAN_eV": -0.84, "final-state_part_in_r²SCAN_eV": -1.09}], "in_r²SCAN": {"bader_charge_without_and_with_the_hole_e": [-1.23, -1.19], "correction_for_the_hole's_images_already_included_eV": 3.31}}, {"line": "C 1s", "atom": "C3", "which_is": "C in C4H12InN2, bonded to 3 H and N", "atoms_like_it_with_itself": 2, "bond_lengths_ang": {"H": [1.09, 1.1, 1.11], "N": [1.44]}, "height_over_the_clean_face's_outermost_heavy_atom_ang": 4.0, "binding_energy_eV": {"r²SCAN": 288.42, "HSE06": 288.4, "PBEsol": 288.54}, "shifts": [{"from": "free In(NMe2)3's C bonded to 3 H and N", "eV": {"r²SCAN": -2.53, "HSE06": -2.56, "PBEsol": -2.4}, "initial-state_part_in_r²SCAN_eV": -1.71, "final-state_part_in_r²SCAN_eV": -0.82}], "in_r²SCAN": {"bader_charge_without_and_with_the_hole_e": [0.43, -0.73], "species'_gain_of_bader_electrons_with_the_hole": 0.17, "range_of_the_like_atoms'_initial-state_shifts_from_this_one_eV": [0.0, 0.06], "correction_for_the_hole's_images_already_included_eV": 3.78}}, {"line": "C 1s", "atom": "C4", "which_is": "C in C4H12InN2, bonded to 3 H and N", "atoms_like_it_with_itself": 2, "bond_lengths_ang": {"H": [1.09, 1.1, 1.1], "N": [1.46]}, "height_over_the_clean_face's_outermost_heavy_atom_ang": 1.4, "binding_energy_eV": {"r²SCAN": 288.76, "HSE06": 288.78, "PBEsol": 288.8}, "shifts": [{"from": "free In(NMe2)3's C bonded to 3 H and N", "eV": {"r²SCAN": -2.19, "HSE06": -2.19, "PBEsol": -2.15}, "initial-state_part_in_r²SCAN_eV": -0.91, "final-state_part_in_r²SCAN_eV": -1.28}], "in_r²SCAN": {"bader_charge_without_and_with_the_hole_e": [0.31, -0.78], "species'_gain_of_bader_electrons_with_the_hole": 0.17, "range_of_the_like_atoms'_initial-state_shifts_from_this_one_eV": [0.0, 0.05], "correction_for_the_hole's_images_already_included_eV": 3.34}}, {"line": "N 1s", "atom": "N5", "which_is": "N in C4H12InN2, bonded to 2 C and In", "atoms_like_it_with_itself": 1, "bond_lengths_ang": {"C": [1.44, 1.44], "In": [2.06]}, "height_over_the_clean_face's_outermost_heavy_atom_ang": 3.6, "binding_energy_eV": {"r²SCAN": 400.45, "HSE06": 400.45, "PBEsol": 400.77}, "shifts": [{"from": "free In(NMe2)3's N bonded to 2 C and In", "eV": {"r²SCAN": -2.77, "HSE06": -2.83, "PBEsol": -2.64}, "initial-state_part_in_r²SCAN_eV": -2.01, "final-state_part_in_r²SCAN_eV": -0.76}], "in_r²SCAN": {"bader_charge_without_and_with_the_hole_e": [-1.23, -1.18], "species'_gain_of_bader_electrons_with_the_hole": 0.24, "correction_for_the_hole's_images_already_included_eV": 3.69}}, {"line": "O 1s", "atom": "O6", "which_is": "surface O bonded to H and Zn, and to In of the species", "atoms_like_it_with_itself": 1, "bond_lengths_ang": {"H": [0.97], "Zn": [1.96], "species In": [2.13]}, "hydrogen_bonds": ["donated to O, 1.95 Å from the H"], "height_over_the_clean_face's_outermost_heavy_atom_ang": 0.6, "binding_energy_eV": {"r²SCAN": 534.11, "HSE06": 534.02, "PBEsol": 534.25}, "shifts": [{"from": "the substrate's own line", "eV": {"r²SCAN": 0.83, "HSE06": 0.91, "PBEsol": 0.72}, "initial-state_part_in_r²SCAN_eV": -0.1, "final-state_part_in_r²SCAN_eV": 0.93}], "in_r²SCAN": {"bader_charge_without_and_with_the_hole_e": [-1.33, -0.88], "correction_for_the_hole's_images_already_included_eV": 3.23}}, {"line": "Zn 2p3/2", "atom": "Zn7", "which_is": "surface Zn bonded to 3 O, and to N of the species", "atoms_like_it_with_itself": 1, "bond_lengths_ang": {"O": [1.96, 2.04, 2.04], "species N": [2.01]}, "height_over_the_clean_face's_outermost_heavy_atom_ang": -1.1, "doubt": "Its energy was slow to settle, probably as electrons drifted into a level that the hole pulls down. So every functional's value may include some or all of that transfer, and a measured line may be split, or lie higher. ", "binding_energy_eV": {"r²SCAN": 1024.25, "PBEsol": 1024.24}, "shifts": [{"from": "the substrate's own line", "eV": {"r²SCAN": 0.18, "PBEsol": 0.15}, "initial-state_part_in_r²SCAN_eV": 0.18, "final-state_part_in_r²SCAN_eV": 0.0}], "in_r²SCAN": {"bader_charge_without_and_with_the_hole_e": [1.24, 1.79], "correction_for_the_hole's_images_already_included_eV": 3.17}}, {"line": "O 1s", "atom": "O8", "which_is": "surface O bonded to Zn, and to In of the species", "atoms_like_it_with_itself": 1, "bond_lengths_ang": {"Zn": [1.87], "species In": [1.98]}, "height_over_the_clean_face's_outermost_heavy_atom_ang": 0.7, "binding_energy_eV": {"r²SCAN": 531.59, "HSE06": 531.43, "PBEsol": 531.93}, "shifts": [{"from": "the substrate's own line", "eV": {"r²SCAN": -1.69, "HSE06": -1.68, "PBEsol": -1.59}, "initial-state_part_in_r²SCAN_eV": -1.62, "final-state_part_in_r²SCAN_eV": -0.07}], "in_r²SCAN": {"bader_charge_without_and_with_the_hole_e": [-1.23, -0.75], "correction_for_the_hole's_images_already_included_eV": 3.23}}, {"line": "O 1s", "atom": "O9", "which_is": "surface O bonded to H and 2 Zn", "atoms_like_it_with_itself": 1, "bond_lengths_ang": {"H": [0.96], "Zn": [2.07, 2.07]}, "hydrogen_bonds": ["accepted from O, 1.95 Å from the H"], "height_over_the_clean_face's_outermost_heavy_atom_ang": 0.2, "doubt": "Its energy was slow to settle, probably as electrons drifted into a level that the hole pulls down. So every functional's value may include some or all of that transfer, and a measured line may be split, or lie higher. ", "binding_energy_eV": {"r²SCAN": 534.59, "PBEsol": 534.72}, "shifts": [{"from": "the substrate's own line", "eV": {"r²SCAN": 1.32, "PBEsol": 1.19}, "initial-state_part_in_r²SCAN_eV": 0.26, "final-state_part_in_r²SCAN_eV": 1.06}], "in_r²SCAN": {"bader_charge_without_and_with_the_hole_e": [-1.28, -0.81], "correction_for_the_hole's_images_already_included_eV": 3.23}}], "agreement_of_the_functionals": {"shifts_whose_sign_they_agree_on": 9, "shifts_whose_sign_they_disagree_on": 0, "their_mean_span": "0.16 eV, or 9% of the shifts' mean size"}, "clean_face's_top_atoms'_binding_energies_in_r²SCAN_eV": ["O bonded to H and 3 Zn, 0.0 Å deep: 534.63", "Zn bonded to 5 O, 1.1 Å deep: 1024.53", "Zn bonded to 4 O, 1.4 Å deep: 1024.38", "O bonded to 4 Zn, 1.7 Å deep: 533.29", "O bonded to 4 Zn, 2.1 Å deep: 533.06"], "structure": {"about": "In Å, with z along the outward normal. The atoms with lines are numbered, and the rest of the species and the slab's nearest atoms follow.", "cell_ang": [[11.174, 0.0, 0.0], [-5.587, 9.677, 0.0], [0.0, 0.0, 27.0]], "atoms": ["In1 0.00 0.00 0.00", "N2 2.15 -0.05 -0.70", "C3 0.05 -1.87 2.39", "C4 2.80 -1.23 -0.14", "N5 -0.07 -0.48 2.00", "O6 -0.65 -1.77 -1.00", "Zn7 2.05 -0.06 -2.71", "O8 -0.75 1.60 -0.90", "O9 0.69 -4.23 -1.42", "C 0.57 0.39 2.96", "H 0.11 0.28 3.96", "H 1.65 0.19 3.10", "H 0.46 1.44 2.67", "H 1.10 -2.22 2.49", "H -0.44 -2.52 1.66", "H -0.43 -2.04 3.36", "C 2.82 1.15 -0.18", "H 2.83 1.15 0.91", "H 3.87 1.21 -0.52", "H 2.29 2.04 -0.52", "H 3.86 -1.31 -0.45", "H 2.79 -1.21 0.96", "H 2.29 -2.14 -0.46", "H 1.00 -4.86 -0.76", "H -0.17 -2.60 -0.82", "Zn -0.77 1.51 -2.77", "O 0.25 -0.06 -3.50", "Zn -0.81 -1.62 -2.95", "O 2.96 -1.78 -3.31", "O 2.97 1.66 -3.31", "Zn 1.93 -3.42 -2.87", "Zn -0.64 -4.76 -2.91", "O 0.17 -3.15 -3.70", "H 6.44 -1.74 -0.65", "Zn -0.69 -8.05 -2.93", "Zn 1.93 3.31 -2.89", "Zn 4.89 -1.73 -2.94", "H 0.76 4.33 -0.71", "H 1.01 -8.06 -0.67", "O 6.49 -1.71 -1.61", "O 0.96 -8.05 -1.63", "O 3.00 -5.04 -3.31", "O 0.95 4.62 -1.61", "O 0.14 -6.41 -3.60", "Zn 1.97 -6.71 -2.90", "O -2.69 -1.66 -3.45", "Zn 2.96 1.56 -5.34"]}, "run_times": ["the ground state of a slab in VASP, in PBEsol and then r²SCAN and then HSE06, with its answer to a field (132 atoms): 2,911 s on 16 vCPUs (AMD EPYC).", "a core hole of a slab in VASP, in PBEsol and then r²SCAN and then HSE06, 9 runs (132 atoms): 1,370 to 2,823 s each on 16 vCPUs (AMD EPYC, Intel Xeon)."]}